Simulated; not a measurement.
{"formula": "Gd2Si2O7", "space_group": "P4_12_12", "property": "Mössbauer parameters", "of": {"nucleus": "155Gd"}, "method": {"name": "r²SCAN", "program": "dft", "known_error": "In our tests its isomer shifts missed 17 measured ones by 0.02 mm/s on average, of a range of 0.7."}, "notes": ["The parameters are for atoms at rest. Velocities are for the γ ray of 86.5 keV. The coupling is eQVzz, for the ground level's tabulated quadrupole moment Q of +1270 mb (Stone, IAEA, INDC(NDS)-0833, 2021).", "The isomer shift is against a source in SmPd₃, from the density at the nucleus by a straight line that is fitted to the measured shifts of 17 sites. Thirteen of those sites are in closely related silicides, and none is in an oxide. In our tests on three metals, Vzz was 0.4 to 1.6 times the measured one.", "Spin–orbit coupling is left out, which can move the gradients at and beside Gd. In our tests it moved some heavy elements' by next to nothing, and Bi's in Bi₂Se₃ by over half.", "The gradients are those of the magnetic state, whose order, uneven filling of the orbitals or slight distortion can give a site a gradient or an asymmetry that the structure's symmetry forbids.", "The remaining notes are on the crystal's structure and ground state.", "The gap in r²SCAN is typically 20 to 30% too narrow, by our tests.", "r²SCAN can choose the wrong magnetic order, or give one to a crystal that really has none."], "caution": "The crystal's structure or ground state is in some doubt; see the notes after the results.", "values": {"sites": {"Gd": {"isomer_shift_mm_per_s": 0.52, "quadrupole_coupling_mm_per_s": -7.84, "Vzz_1e21_V_per_m2": -17.8, "asymmetry": 0.8, "Vzz_axis": "at right angles to c (towards a neighbouring O)"}}}, "structure": {"cell": {"a": 6.729, "c": 12.237}, "sites": [["Gd", "8b", 0.1208, 0.3471, 0.1169], ["Si", "8b", 0.0966, 0.1561, 0.6252], ["O", "4a", 0.8152, 0.8152, 0], ["O", "8b", 0.0211, 0.0661, 0.8784], ["O", "8b", 0.0497, 0.6653, 0.1731], ["O", "8b", 0.1385, 0.2957, 0.3007]], "relaxed_in": "r²SCAN", "starting_structure": "a calculated one from the Open Quantum Materials Database"}, "ground_state": {"method": "r²SCAN", "program": "dft", "energy_above_hull_meV_per_atom": 12, "magnetic_order": "antiferromagnetic", "kind_of_order_is_decided_in_this_method": false}, "notes_on_the_results": {"notes": ["No hyperfine field is given, since in our tests at Eu and Gd its contact part was 3 to 8 times the whole measured field.", "The remaining notes are on the crystal's structure and ground state.", "The crystal lies 12 meV per atom above another structure of this formula, a measured one (COD 8103805) in space group P-1.", "The magnetic order is undecided, since the lowest states are too close to rank with confidence."]}, "run_times": {"this_property": ["r²SCAN single point with electric field gradients (44 atoms, 64 k-points, spin-polarised): 97 s on 16 vCPUs (AMD EPYC)."]}}